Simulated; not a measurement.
{"material": "amorphous Si₅₀Ti₂₅Zr₂₅ oxide", "nominal_atomic_percent": {"O": 66.67, "Si": 16.67, "Ti": 8.33, "Zr": 8.33}, "how_its_cells_were_made": "The learned potential PET-MAD-S 1.6 cooled 6 melts of about 100 atoms (starting temperature 3600 to 4300 K) at 79 to 95 K/ps, with its pressure corrected to DFT's, to 45% of their starting temperature, and then to 300 K in a few ps. VASP, in r²SCAN+rVV10 without spin, then relaxed each glass's atoms and volume at 0 K. Springs kept the hot anions from pairing. So fast a quench leaves more disorder than a real glass has, and the composition may really crystallise or unmix.", "cell": "Number 6 of 6. One cell's values scatter about the glass's.", "atoms_in_the_cell": {"O": 68, "Si": 17, "Ti": 9, "Zr": 8}, "structure": {"method": "A learned potential's quench, last relaxed in r²SCAN+rVV10 by our DFT code.", "cubic_cell_side_angstrom": 11.172, "positions_angstrom": {"O": [[10.52, 1.13, 8.58], [3.97, 0.25, 3.74], [5.16, 5.53, 8.1], [7.75, 8.77, 0.08], [2.19, 8.69, 1.93], [8.82, 7.1, 8.94], [0.29, 3.67, 8.43], [3.04, 4.26, 3.82], [1.34, 2.71, 2.11], [5.75, 4.0, 4.02], [6.23, 8.34, 9.11], [4.47, 7.13, 5.74], [6.06, 10.09, 2.44], [2.73, 9.15, 5.55], [5.91, 0.96, 0.76], [3.56, 11.13, 1.23], [10.53, 2.58, 6.21], [8.54, 2.2, 10.44], [6.51, 4.1, 6.48], [7.58, 10.19, 4.96], [1.5, 0.01, 3.06], [9.77, 8.88, 7.3], [4.24, 0.5, 9.8], [2.66, 9.62, 10.46], [4.26, 2.47, 2.57], [9.08, 7.97, 4.94], [5.25, 9.63, 11.08], [10.4, 9.02, 0.9], [4.1, 7.04, 10.44], [1.72, 5.76, 2.01], [11.1, 11.13, 6.21], [4.4, 4.95, 1.68], [6.59, 3.58, 9.12], [7.65, 10.88, 7.52], [2.53, 4.52, 9.97], [4.14, 8.6, 3.54], [0.46, 4.71, 4.27], [5.65, 7.61, 1.62], [10.97, 7.31, 3.18], [5.13, 10.04, 6.4], [6.93, 6.28, 10.67], [2.03, 2.05, 9.36], [9.86, 2.99, 1.86], [9.83, 10.0, 9.49], [8.53, 0.2, 1.32], [8.32, 3.25, 4.61], [8.52, 7.9, 2.42], [6.33, 1.73, 5.65], [9.9, 5.58, 6.38], [3.06, 0.14, 7.27], [9.07, 5.62, 3.79], [7.18, 8.11, 6.71], [8.89, 4.68, 9.99], [10.25, 1.16, 4.04], [0.39, 3.57, 11.02], [4.46, 2.87, 7.84], [8.87, 3.09, 7.99], [0.55, 7.04, 8.21], [3.65, 8.6, 7.9], [7.54, 10.91, 10.02], [2.28, 6.75, 4.36], [9.45, 6.75, 0.29], [1.51, 6.99, 10.87], [11.1, 1.09, 0.51], [1.52, 1.83, 5.17], [6.82, 1.58, 3.16], [6.55, 7.98, 4.13], [1.16, 9.65, 8.29]], "Si": [[8.49, 6.18, 10.27], [7.6, 8.58, 5.2], [9.01, 8.21, 0.92], [3.39, 7.83, 4.81], [0.0, 1.31, 5.36], [8.16, 3.35, 9.42], [6.74, 3.23, 5.11], [5.69, 8.57, 2.9], [10.39, 2.59, 7.85], [0.09, 2.59, 1.11], [4.48, 4.03, 3.0], [3.9, 10.53, 10.91], [3.56, 9.86, 6.78], [1.31, 3.48, 9.69], [5.65, 4.0, 7.86], [1.8, 5.37, 3.62], [9.43, 7.18, 3.57]], "Ti": [[9.89, 4.51, 4.95], [6.89, 10.67, 0.49], [2.87, 10.19, 2.71], [6.6, 11.17, 6.15], [10.83, 10.39, 7.85], [5.77, 7.69, 10.94], [3.48, 1.46, 8.5], [5.34, 0.84, 2.5], [10.14, 7.07, 7.53]], "Zr": [[2.43, 1.78, 3.46], [5.39, 7.38, 7.49], [9.55, 0.51, 10.6], [2.09, 8.16, 9.27], [3.04, 5.66, 0.32], [8.8, 1.63, 2.82], [0.67, 7.69, 1.43], [8.01, 9.28, 8.73]]}}, "density": {"method": "The volume that VASP's r²SCAN+rVV10 gave after the learned potential's quench.", "known_error": "It was 4% from the measured density (root mean square) in 45 oxide glasses and dense films.", "g_per_cm3": 3.25}, "thermal_conductivity": {"method": "Calculated by the harmonic theory of Allen and Feldman, in r²SCAN+rVV10 without spin, by our plane-wave PAW DFT code. That relaxed the cell's atoms again at its volume, to 0.003 eV/Å, and found its force constants by perturbation theory, at 500 eV and Γ. They were interpolated to 4×4×4 wavevectors, with the long-ranged forces of the Born charges. A mode's diffusivity sums its couplings to the others by the heat flux, and we gave that sum's delta function a Gaussian's standard deviation of 1.3 meV, which is four spacings of the lower half of the modes. The modes have Bose–Einstein statistics, and the structure is frozen at every temperature. Anharmonicity, the long free paths of sound waves, any electrons' heat and a film's interfaces are left out.", "known_error": "It usually reads low, and it failed its check on films. For about 55 bulk oxide glasses at room temperature, it gave a median 0.8 of the measured value, and 0.65 to 1.1 for eight in ten. About a quarter of those were measured as diffusivities, which we multiplied by our own heat capacities. For 19 oxide and nitride films the median was 0.8 too, but that range was 0.5 to 1.6, and it predicted the changes between one laboratory's films no better than assuming none. In–Zn and In–Ga–Zn oxides read 0.45 to 0.75, and no oxide of Hf or Zr could be checked. Other temperatures are nearly unchecked, and the cold values can be much lower still, as Si₃N₄'s was at 100 K.", "at_300_k_w_per_m_k": 0.744, "along_x_y_and_z_at_300_k_w_per_m_k": [0.752, 0.659, 0.82], "by_temperature_w_per_m_k": {"100 K": 0.374, "150 K": 0.514, "200 K": 0.613, "250 K": 0.687, "300 K": 0.744, "400 K": 0.822, "500 K": 0.871, "600 K": 0.903}}, "dielectric_response": {"method": "Perturbation theory in r²SCAN+rVV10 by our DFT code, on a shifted 2×2×2 mesh, with the ions' part from the harmonic modes at Γ. One soft mode can dominate that part in a cell.", "known_error": "These weren't themselves checked against measurements. In 356 oxide cells both constants were a median 2% above those of a method in VASP, whose static constant erred by about 25% against measured oxides. That one was 1.6 to 1.8 times too high for five of nine films with much La or Zr, and only 0.4 to 0.6 of the four highest measured constants, those of Nb₂O₅, SrTa₂O₆, LaLuO₃ and a bismuth borate.", "electronic_dielectric_constant": 3.22, "static_dielectric_constant": 9.13, "mean_born_charges_e": {"O": -2.04, "Si": 3.66, "Ti": 4.27, "Zr": 4.73}}, "run_times": ["r²SCAN+rVV10 relaxation, perturbation theory with a field and Allen–Feldman sums in our DFT code (102 atoms): 619 s on 16 vCPUs (AMD EPYC)."]}